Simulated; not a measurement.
{"formula": "Na3CmF8", "space_group": "I4/mmm", "property": "magnetic ground state among collinear orders", "method": {"name": "r²SCAN", "program": "dft", "known_error": "On compounds of Ce, Yb and the actinides in our tests, it told rightly whether a magnet has a net moment or is an antiferromagnet in 29 of 41, and gave moments to 30 of 43 that have no magnetic order."}, "notes": ["The moments are spins alone, and a site's is that within a sphere whose radius is about 0.4 of its atom's shortest bond.", "The values with spin–orbit coupling rest on a further run, with no atom moved and the spins started along c. All the others leave it out.", "The polarisation is averaged over about 0.1 eV.", "Nearly all the compounds of Cm from which the hull is built are copies of like elements' compounds, so a missing competing phase is likelier than usual.", "A partly filled 5f shell has several states in r²SCAN, and a calculation can end in one that is up to 0.1 eV per atom above the lowest, with another gap and another ranking of the magnetic orders.", "The moments on curium are the spins alone, without the orbital moment, which opposes the spin and is usually as large or larger. The real moments on curium, and their order, may be quite different, or they may vanish.", "r²SCAN can choose the wrong magnetic order in a metal."], "caution": "Some of these results are doubtful; see the notes after them.", "structure": {"cell": {"a": 5.358, "c": 10.841}, "sites": [["Na", "2a", 0, 0, 0], ["Na", "4d", 0, 0.5, 0.25], ["Cm", "2b", 0, 0, 0.5], ["F", "16m", 0.2355, 0.2355, 0.3818]], "relaxed_in": "r²SCAN", "starting_structure": "a calculated one, made by putting other elements into a structure from the Materials Project or the Crystallography Open Database, with its cell estimated from like compounds, by learned potentials and a fit to DFT's volumes"}, "values": {"magnetic_order": "ferromagnetic", "kind_of_order_is_decided_in_this_method": false, "net_moment_μB_per_formula_unit": 5.0, "magnetisation_T": 0.37, "site_moments_μB": {"Cm": 5.2, "F": -0.08}, "spin_polarisation_at_fermi_level_percent": 100, "whole_band_gap_of_the_insulating_spin_eV": 3.5, "with_spin_orbit": {"sizes_of_spin_moments_μB": {"Cm": 4.87}, "net_spin_moment_μB_per_formula_unit": 4.83}, "without_it_on_the_same_k_points": {"sizes_of_spin_moments_μB": {"Cm": 5.2}, "net_spin_moment_μB_per_formula_unit": 5.0}, "list_of_orders": [{"order": "parallel spins", "energy_meV_per_magnetic_atom": 0}, {"order": "spins opposed in none of the Cm–Cm pairs at 5.36 Å and all at 6.61 Å", "energy_meV_per_magnetic_atom": 2.0}, {"order": "spins opposed in 1/4 of the Cm–Cm pairs at 5.36 Å and 1/4 at 6.61 Å", "energy_meV_per_magnetic_atom": 13.8}, {"order": "spins opposed in half of the Cm–Cm pairs at 5.36 Å and half at 6.61 Å", "energy_meV_per_magnetic_atom": 40}, {"order": "spins opposed in all of the Cm–Cm pairs at 5.36 Å and half at 6.61 Å", "energy_meV_per_magnetic_atom": 47}]}, "ground_state": {"method": "r²SCAN", "program": "dft", "energy_above_hull_meV_per_atom": 0}, "notes_on_the_results": {"notes": ["By their coarse meshes of k-points, the list's energies can be several meV off.", "The magnetic order is undecided, since the lowest states are too close to rank with confidence. One of them has opposed spins and no net moment, and the values are for another.", "This is the lowest state found from seven collinear starts. The list's distances and energies, per Cm, are from rougher runs with fewer k-points, on the structure relaxed from parallel spins. With the full k-points, and relaxed only where that promised a gain, the best other state lies 2.1 meV per Cm higher.", "The ground state's Fermi level lies about 0.2 eV below a gap of about 0.6 eV, with 1 hole between them for every 12 atoms. It is a half-metal, with its gap in the minority spin. r²SCAN puts the filled 5f levels of curium too high and the empty ones too low, which can close a gap, and then makes its magnetic order and spin polarisation unreliable. Such salts are usually insulators, so the real crystal may well have a gap."]}}